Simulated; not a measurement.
{"formula": "C12H24INaO6", "space_group": "R-3", "property": "lattice thermal conductivity", "of": {"temperature_K": 300}, "method": {"name": "the phonons' Boltzmann equation with three-phonon, four-phonon and isotope scattering, and wave-like tunnelling between branches, on forces from r²SCAN+rVV10", "program": "The DFT code, phono3py 4.13 and FourPhonon 1.3, with our own scripts for the force constants", "known_error": "In our tests near 300 K, some in PBEsol, crystals that were too anharmonic for this method or had imaginary modes came out at 0.3 to 4 times the measured value."}, "notes": ["Wavevectors q are in the reciprocal axes of the conventional cell.", "The values leave out spin–orbit coupling.", "The remaining notes are on the crystal's structure and ground state.", "The gap in r²SCAN+rVV10 is typically 20 to 30% too narrow, by our tests.", "With spin–orbit coupling a gap in r²SCAN+rVV10 is usually too narrow, so it needn't be nearer the real one than the gap without."], "caution": "Some of these results are doubtful; see the notes after them.", "structure": {"cell": {"a": 10.627, "c": 12.274}, "sites": [["Na", "3a", 0, 0, 0], ["H", "18f", -0.0008, 0.4863, 0.305], ["H", "18f", 0.0159, 0.8857, 0.2509], ["H", "18f", 0.0315, 0.7316, 0.2143], ["H", "18f", 0.0216, 0.7528, 0.7202], ["C", "18f", 0.0149, 0.5262, 0.3885], ["C", "18f", 0.0411, 0.2225, 0.7852], ["O", "18f", 0.0769, 0.2079, 0.8951], ["I", "3b", 0, 0, 0.5]], "relaxed_in": "r²SCAN+rVV10", "starting_structure": "a measured one from the Crystallography Open Database"}, "values": {"conductivity_W_per_m_K": null}, "ground_state": {"method": "r²SCAN+rVV10", "program": "dft", "energy_above_hull_meV_per_atom": 199, "magnetic_order": "none"}, "notes_on_the_results": {"notes": ["The conductivity isn't settled, since the calculation gives its phonons a mean width of 14.1% of their frequencies, which is too wide for the method, whose limit is 8%. That width may be the method's error, since the crystal has stiff bonds, with phonons up to 3119 cm⁻¹, and where such bonds swing, as in a molecular ion, this method can overstate four-phonon scattering. Without four-phonon scattering, whose calculated rates are unsure once they are so high, the mean width would be 2.3%. The fitted force constants give no imaginary phonon.", "The solution itself came to 1.89 W/(m K), as a mean over directions. That and the figures below may be far off, and count as no values. In our tests, crystals that were too anharmonic mostly came out at 0.4 to 0.9 times their measured conductivities, but CuI at 4 times. The force constants were fitted to the forces in 48 randomly displaced supercells, with Born charges found by perturbation theory with r²SCAN.", "By direction, the solution came to 1.81 W/(m K) in the plane of a and b, and 2.03 along c.", "The heat capacity is 1.52 MJ/(m³ K). In displacements as large as classical thermal motion's, the cubic forces are 12% of the harmonic ones. The strongest bonds set that figure, which says little of a loosely held atom. Over all the modes, most of which carry little heat, the phonons' widths are on average 14.1% of their frequencies, and would be 2.3% without four-phonon scattering. Four-phonon collisions make 27% of the scattering of those that carry the heat.", "Half of the heat is carried by phonons below 41 cm⁻¹, and nine tenths below 110, in a spectrum that reaches 3119 and whose widest gap runs from 1494 to 2966. Half is carried by free paths of over 2.9 nm, in modes that hold 2.1% of the heat capacity. Half is carried by phonons that are faster than 1.4 km/s, and half by those that live longer than 2.5 ps. These medians follow whichever modes still carry the heat, so more scattering can raise them.", "By frequency, in steps of 25 cm⁻¹ from zero, the shares of the heat are 32, 31, 17, 9, 3, 2, 0, 0, 0 and 3%, with 2% above 250. By branch, counted from the lowest at each wavevector, the first 6 carry 21, 20, 11, 9, 10 and 6%, and the other 126 together 24%.", "These are the 8 modes with the largest shares of the heat on this mesh of 225 wavevectors, each with its number of equivalent wavevectors, its frequency, speed and lifetime, and their joint share: branch 1 at q = (1/5, 0, 0), ×6, 15 cm⁻¹, 1.8 km/s, 14 ps, 8.6%; branch 2 at q = (1/5, 0, 0), ×6, 18 cm⁻¹, 2.3 km/s, 6.9 ps, 6.5%; branch 1 at q = (0, 1/5, 1/3), ×6, 22 cm⁻¹, 1.5 km/s, 6.5 ps, 3.0%; branch 2 at q = (1/5, 0, 1/3), ×6, 24 cm⁻¹, 1.6 km/s, 5.8 ps, 2.9%; branch 1 at q = (1/5, 0, 1/3), ×6, 22 cm⁻¹, 1.5 km/s, 6.3 ps, 2.8%; branch 2 at q = (1/5, 1/5, 0), ×6, 28 cm⁻¹, 2.0 km/s, 3.9 ps, 2.3%; branch 2 at q = (0, 0, 1/3), ×2, 20 cm⁻¹, 1.9 km/s, 6.2 ps, 1.9%; branch 1 at q = (0, 0, 1/3), ×2, 20 cm⁻¹, 1.9 km/s, 6.2 ps, 1.9%. The modes nearest Γ also stand for the longer waves that the mesh misses, so their shares, and those of the lowest frequencies, depend on the mesh. The four-phonon rates are sampled at random, so the lifetime and share of a mode that is scattered mostly that way can be far off.", "It would be 12% higher without four-phonon scattering, the same with one isotope of each element, and the same by relaxation times. Tunnelling between modes gives 88% of it, or 1.7 W/(m K), which is left out of the shares of the heat above. In grains of 100 nm, whose walls scatter every phonon, it is 1.87 W/(m K), or 99% as much. That includes 1.7 W/(m K) of tunnelling, which was calculated again with the walls' scattering added to the modes' widths. Of the heat in those grains, tunnelling aside, half is carried below 44 cm⁻¹ and nine tenths below 116, and the lowest three branches carry 49%. With tunnelling, the conductivity within such a grain is 1.80 W/(m K) along a, 1.80 along b and 2.02 along c. Tunnelling isn't calculated again for the mean values without four-phonon scattering and with one isotope of each element, but is held at 1.7 W/(m K).", "By the fitted force constants, the lowest optical mode at Γ is 33 cm⁻¹, moving the atoms mostly perpendicular to c, with 64% of its kinetic energy on I, 19% on C and 12% on O; and the lowest mode of the waves that double the cell, at q = (0, 0, 3/2), is 23 cm⁻¹, moving the atoms mostly perpendicular to c, with 75% of its kinetic energy on I and 14% on C. Under 40 cm⁻¹ the fit can be off by tens of cm⁻¹, and can hide a weak instability. A mode can be low because its atoms are heavy, so these shares needn't show which atom is held most loosely.", "At 300 K its phonons are strongly damped. Heat then also shifts their frequencies, which is left out, and can change the value by a third or more. The widths and the four-phonon share may be too high, and the conductivity too low, since the crystal has stiff bonds, with phonons up to 3119 cm⁻¹, and where such bonds swing, as in a molecular ion, this method can overstate four-phonon scattering. Hydrogen's zero-point motion is large, and its effect on the force constants is left out. In our test, r²SCAN gave LiH 1.5 times its measured conductivity, and NaH 3 times a pressed pellet's.", "A separate calculation of its harmonic spectrum, by frozen waves, found no imaginary mode at its own wavevectors.", "The remaining notes are on the crystal's structure and ground state.", "Its volume ends 5% smaller than in the measured structure from which it began."]}, "run_times": {"this_property": ["Drawing of randomly displaced supercells: 4 s on 4 vCPUs (AMD EPYC).", "r²SCAN+rVV10 single point, 52 runs: from 8 s (132 atoms, 4 k-points) to 27 s (220 atoms, 2×2×2 k-mesh) on 16 vCPUs (AMD EPYC), summing to 11 min.", "r²SCAN DFPT permittivity and Born charges with their ground state (44 atoms, 3×3×3 k-mesh, further k-points of its own for the field's response): 15 s on 16 vCPUs (AMD EPYC).", "phono3py and FourPhonon, phonon Boltzmann transport with three-phonon scattering and randomly sampled four-phonon processes, after a fit of force constants to given forces (44 atoms, 225 three-phonon q-points): 16 min on 16 vCPUs (AMD EPYC).", "Together these used 7.2 vCPU-hours."]}}